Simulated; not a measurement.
{"formula": "CoIn6Bi2", "space_group": "P-62m", "property": "relaxed structure and formation energy", "method": {"name": "r²SCAN+rVV10", "program": "dft"}, "notes": ["A learned potential took the relaxation's first steps, and DFT finished it. No distortion of lower symmetry was looked for, except any that an order of spins or orbitals brings, so the crystal may be unstable against one.", "The values with spin–orbit coupling rest on a further run, with no atom moved and the spins started along c. All the others leave it out.", "The hull is built from a list of measured and predicted phases of these elements, in the same method. Most of those were relaxed by a learned potential and then loosely by DFT, which in a few left the potential's cell as it was.", "In our tests the cohesive energies of 22 transition metals missed by 0.4 eV per atom on average, and a compound carries its elements' errors in proportion.", "Without spin–orbit coupling, which lowers free atoms of Tl, Pb, Bi and Po, the cohesive energy is too high.", "The states at the Fermi level are averaged over about 0.1 eV.", "A label such as In1 counts that element's sites, in the structure's order.", "Our list of phases has no other structure of this formula, so none was compared.", "r²SCAN puts the magnetic metals Cr, Fe and Co too low in energy beside many of their compounds, so one that has been made can seem unstable, most of all where that element is among its competing phases. In our tests, the formation energies of CoSb, Co₂P, Zr₂Co, HfCo₂, FeGe, FeSi and Cr₃Si lay about 0.1 to 0.2 eV per atom above measured ones, but those of Pt's alloys with Cr or Fe (CrPt₃, FePt, FePt₃ and Fe₃Pt) lay about as far below.", "r²SCAN+rVV10 can give a metal moments that are too large, or that the real one lacks, and can choose the wrong order."], "caution": "Some of these results are doubtful; see the notes after them.", "structure": {"cell": {"a": 7.901, "c": 4.171}, "sites": [["Co", "1a", 0, 0, 0], ["In", "3f", 0.3458, 0, 0], ["In", "3g", 0.7732, 0, 0.5], ["Bi", "2d", "1/3", "2/3", 0.5]], "relaxed_in": "r²SCAN+rVV10", "before_relaxation": {"source": "a calculated one from the Alexandria database", "space_group": "P-62m", "cell": {"a": 8.081, "c": 4.148}, "sites": [["Co", "1a", 0, 0, 0], ["In", "3f", 0.3483, 0, 0], ["In", "3g", 0.7728, 0, 0.5], ["Bi", "2d", "1/3", "2/3", 0.5]]}}, "values": {"formation_energy_eV_per_atom": 0.075, "energy_above_hull_meV_per_atom": 100, "cohesive_energy_eV_per_atom": 2.81, "band_gap_eV": 0.0, "states_at_fermi_level_per_eV_per_atom": 0.51, "unenhanced_sommerfeld_coefficient_mJ_per_K2_per_mol_of_atoms": 1.21, "density_g_per_cm3": 8.58, "volume_Å3_per_atom": 25.06, "magnetic_order": "antiferromagnetic", "kind_of_order_is_decided_in_this_method": false, "net_moment_μB_per_formula_unit": 0.0, "formation_energy_with_spin_orbit_eV_per_atom": 0.081, "band_gap_with_spin_orbit_eV": 0.0, "states_at_fermi_level_with_spin_orbit_per_eV_per_atom": 0.54, "dimensions_of_bonding": 3, "is_polar": false, "nearest_neighbours_Å": {"Co–In": 2.73, "In–Bi": 3.14}, "neighbours": {"Co": "9 In (3 at 2.73 and 6 at 2.75 Å) [tricapped trigonal prism]", "In1": "1 Co at 2.73 Å, 4 In at 3.18 Å and 4 Bi at 3.32 Å", "In2": "2 Co at 2.75 Å (99° apart), 6 In (2 at 3.10 and 4 at 3.18 Å) and 2 Bi at 3.14 Å", "Bi": "9 In (3 at 3.14 and 6 at 3.32 Å)"}, "lowest_mixture_of_other_formulas": [{"formula": "InBi", "space_group": "F-43m", "share_of_atoms": 0.444, "formation_energy_eV_per_atom": -0.04, "structure_is_from": "the Materials Project"}, {"formula": "CoIn3", "space_group": "P4_2/mnm", "share_of_atoms": 0.444, "formation_energy_eV_per_atom": -0.018, "structure_is_from": "the Materials Project"}, {"formula": "In", "share_of_atoms": 0.111}], "energy_above_that_mixture_meV_per_atom": 100}, "notes_on_the_results": {"notes": ["The formation energy is relative to ferromagnetic fcc Co (lower in r²SCAN+rVV10 than its usual form), fcc In and rhombohedral Bi.", "The InBi in the mixture lies 13 meV per atom below a measured form, which is in space group P4/nmm (COD 9008957).", "The magnetic order is undecided, since the lowest states are too close to rank with confidence.", "A non-collinear magnetic order, of which none was calculated, is likely to be lower.", "In its magnetic order, a distortion strains the crystal by up to 1.2% and shifts atoms by up to 0.05 Å, which is averaged out in the structure that is given."], "on_the_method": {"known_error": "On compounds with a large volume per atom in our tests, it missed measured formation enthalpies by 0.06 eV per atom and volumes by 1.7% on average. Its competing phases and elements may have used any of our builds. Put on one zero, their energies agreed within 0.13 meV per atom in nine of ten, but about one magnetic run in fifty ended in another state."}}, "run_times": {"relaxation_and_ground_state": ["The learned potential PET-OMat, first guess at the structure, which DFT may not use (9 atoms): 10 s on 4 vCPUs (AMD EPYC).", "r²SCAN+rVV10 single point, 6 runs (9 atoms): from 20 s (225 k-points, light settings) to 49 s (324 k-points, spin-polarised, light settings) on 4 vCPUs (Intel Xeon), summing to 3.5 min.", "r²SCAN+rVV10 single point, 10 runs (spin-polarised): from 13 s (9 atoms, 360 k-points, light settings) to 47 s (18 atoms, 180 k-points, light settings) on 16 vCPUs, summing to 5.9 min.", "r²SCAN+rVV10 relaxation, 3 runs (spin-polarised): from 33 s (9 atoms, 225 k-points, 5 steps) to 3.5 min (18 atoms, 288 k-points, 5 steps) on 16 vCPUs (Intel Xeon), summing to 4.9 min.", "r²SCAN+rVV10 single point with band energies (18 atoms, 288 k-points, bands at 117 k-points, spin-polarised): 74 s on 16 vCPUs (AMD EPYC).", "r²SCAN+rVV10 single point with density of states (18 atoms, 48 k-points, 384-point k-mesh for the density of states, spin-polarised): 42 s on 16 vCPUs (Intel Xeon).", "r²SCAN+rVV10+SOC single point with density of states (18 atoms, 48 k-points, 384-point k-mesh for the density of states): 4.0 min on 16 vCPUs (Intel Xeon).", "Together these used 4.7 vCPU-hours."]}}